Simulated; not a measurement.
{"title": "CH₃* + H* → CH₄(g), at two bonded surface atoms (Ga–CH₃ and N–H) on GaN(10-10), with one In atom in the nearest like top site that isn't bonded to the site", "sort": "recombinative desorption", "process": "epitaxy on GaN from the vapour, or its doping, pretreatment or contamination", "equation": "CH₃* + H* → CH₄(g)", "surface": "GaN(10-10), with one In atom in the nearest like top site that isn't bonded to the site: the unreconstructed m-plane. It is clean but for the reacting site. The site is two bonded surface atoms (Ga and N), of which the first bears CH₃ and the second H. In the equation, * marks a group on the surface.", "series": [{"series": "recombinative desorption, as a guest atom changes (reaction: CH₃* + H* → CH₄(g); crystal: GaN; face: (10-10); cover of the other sites: none; at two bonded surface atoms (Ga–CH₃ and N–H))", "what_changes": "a guest atom", "here": "with one In atom in the nearest like top site that isn't bonded to the site"}, {"series": "recombinative desorption, as the reaction changes (crystal: GaN; face: (10-10); cover of the other sites: none; site: two bonded surface atoms; a guest atom: with one In atom in the nearest like top site that isn't bonded to the site)", "what_changes": "the reaction", "here": "CH₃* + H* → CH₄(g), at two bonded surface atoms (Ga–CH₃ and N–H)"}], "method": {"slab": "The slab has 6 atomic layers, and was built at the bulk's r²SCAN+rVV10 lattice constants. Its lowest two layers are held, as is the underside's ending of H. The top's reconstruction and cover were chosen, and weren't tested against others. For this record DFT relaxed all but the 48 held atoms of the slab's 117 (Ga₄₇InCH₂₀N₄₈), in a periodic cell of 12.71 by 10.35 Å at 90° (1.32 nm²) that is 25 Å high.", "dft": "Plane-wave PAW DFT in our DFT code, with a cutoff of 510 eV (around which the plane waves fade out), a 2×2 mesh of k-points shifted from Γ by 0.5 and 0.5 of a step, Gaussian smearing of 0.02 eV and a dipole correction. Each gas is one molecule in a box, at the same cutoff. Structures were converged on r²SCAN+rVV10's own forces, to 0.03 eV/Å unless a doubt says otherwise, by our optimiser, in which a learned potential only chooses the next point. Each energy is then a single point with a search for lower electronic states, magnetic ones included. The values in HSE06-D3(BJ), rev-vdW-DF2, RPBE and ωB97M-V are such single points on r²SCAN+rVV10's structures, and not those methods' own minima or saddles. RPBE has no dispersion term, so can put a state that dispersion binds, as it does a large adsorbed molecule, far too high.", "search": "Paths were searched with the potential PET-MAD (PET-MAD-S 1.6, learned from r²SCAN without spin), with D3(BJ) added. From 1 choice of reacting atoms it relaxed 96 poses with the bonds half made, tried to climb from 2 of them to saddles, and drove the bonds from 10 other starts, and found 12 paths, repeats included. One of the lowest paths was then tried in DFT. Each saddle has a negative curvature in DFT, and was followed down on both sides. A lower path, or another reaction altogether, may exist.", "zero_point_terms": "They are harmonic, from the vibrations of 11 atoms at and around the reacting bonds, with all the others held. Each is for r²SCAN+rVV10's own states, and needn't suit a method whose value is between others.", "warnings": "The optimiser's points go through the program's interface for dynamics, which can warn of a trajectory's energy whenever the search jumps to an unrelated structure. A real change of electronic state at a given structure shows against its single point, and is then listed as a doubt."}, "known_errors": ["This sort of step missed our check against measurements. Against 6 measured barriers to the desorption of H₂ from Si, Ge and diamond, and of HCl and HBr from Ge, with zero-point terms added and the lowest of our mechanisms for each, r²SCAN+rVV10 was off by 0.33 eV on average (15% of their mean size), and too high in 4. On the same structures the error was 0.34 eV (15%) in HSE06-D3(BJ), 0.43 eV (19%) in rev-vdW-DF2, 0.49 eV (21%) in RPBE. Of 8 differences over 0.3 eV between those cases, r²SCAN+rVV10 had the right sign in 8, and was off by 0.63 eV (39%) on average. Most of the references rest on desorption peaks with an assumed prefactor, and are uncertain by about 15%. The largest misses, on diamond, are each for one mechanism. ", "In 94 random steps of this kind, a second search with two to four times the tries found a path more than 0.1 eV lower, or one with no barrier, in 6, where barriers averaged 1.0 eV. Six slower ones hadn't ended, and neither search can find a mechanism that wasn't among its routes.", "On our structures, mostly of non-metals, VASP's single points repeated 133 of r²SCAN+rVV10's barriers to 0.008 eV on average (1% of their mean size), and 159 reaction energies to 0.012 eV (1%). A finer k-mesh moved such values by under 0.01 eV on average (under 1%), and by 0.17 eV at most.", "Energies are electronic ones, extrapolated to no smearing, with no zero-point, thermal or entropy terms and no spin–orbit coupling. They hold for this slab and coverage, and the slab's size wasn't varied for this case."], "reacting_bonds": {"site_and_mechanism": "the two groups join and leave", "bonds_to_form": ["C114–H113"], "bonds_to_break": ["Ga2–C114", "N6–H113"]}, "outcome": "One saddle was found on the path.", "values": [{"quantity": "barrier", "definition": "The energy of the saddle less that of the surface before the step.", "eV": {"r²SCAN+rVV10": 2.4, "HSE06-D3(BJ)": 2.46, "rev-vdW-DF2": 2.33, "RPBE": 2.36, "ωB97M-V": 2.62}, "agreement": "The slab's 4 methods with dispersion span 0.29 eV, or 12% of r²SCAN+rVV10's value.", "zero_point_term_to_add_eV": {"r²SCAN+rVV10": -0.15}}, {"quantity": "reverse barrier", "definition": "The energy of the saddle less that of the path's end.", "eV": {"r²SCAN+rVV10": 1.01, "HSE06-D3(BJ)": 1.01, "rev-vdW-DF2": 1.05, "RPBE": 1.18, "ωB97M-V": 1.15}, "agreement": "The slab's 4 methods with dispersion span 0.14 eV, or 14% of r²SCAN+rVV10's value.", "zero_point_term_to_add_eV": {"r²SCAN+rVV10": -0.11}}, {"quantity": "reaction energy", "definition": "The energy of the products apart less that of the surface before the step. It's negative where the step releases energy. The surface after is the lowest of 2 relaxed forms.", "eV": {"r²SCAN+rVV10": 1.65, "HSE06-D3(BJ)": 1.74, "rev-vdW-DF2": 1.48, "RPBE": 1.08, "ωB97M-V": 1.75}, "agreement": "The slab's 4 methods with dispersion agree on the sign, and span 0.27 eV, or 16% of r²SCAN+rVV10's value. RPBE, without dispersion, has the same sign as r²SCAN+rVV10.", "zero_point_term_to_add_eV": {"r²SCAN+rVV10": -0.08}}, {"quantity": "reaction energy before anything leaves", "definition": "The energy of the path's end less that of the surface before the step.", "eV": {"r²SCAN+rVV10": 1.38, "HSE06-D3(BJ)": 1.44, "rev-vdW-DF2": 1.28, "RPBE": 1.18, "ωB97M-V": 1.46}, "agreement": "The slab's 4 methods with dispersion agree on the sign, and span 0.18 eV, or 13% of r²SCAN+rVV10's value. RPBE, without dispersion, has the same sign as r²SCAN+rVV10.", "zero_point_term_to_add_eV": {"r²SCAN+rVV10": -0.04}}, {"quantity": "desorption energy of what leaves", "definition": "The energy of the products apart less that of the path's end. It includes the surface's relaxation afterwards, and no barrier to it was searched for.", "eV": {"r²SCAN+rVV10": 0.26, "HSE06-D3(BJ)": 0.3, "rev-vdW-DF2": 0.19, "RPBE": -0.11, "ωB97M-V": 0.28}, "agreement": "The slab's 4 methods with dispersion agree on the sign, and span 0.11 eV, or 42% of r²SCAN+rVV10's value. RPBE, without dispersion, has the opposite sign to r²SCAN+rVV10.", "zero_point_term_to_add_eV": {"r²SCAN+rVV10": -0.03}}], "rate_constants": {"about": "log₁₀ of rates in s⁻¹ over one saddle at one site, by harmonic transition-state theory. Each takes its method's energies, and r²SCAN+rVV10's quantum vibrations of the atoms that the zero-point terms cover, with those under 50 cm⁻¹ raised to that. The spread is that of the methods with dispersion. It isn't the whole error, since tunnelling, other paths, anharmonic motion and the other atoms' entropy are left out. None is given where a barrier is too low for the theory, or from a molecule that the method binds by under 3kT. They haven't been checked against measurements, and aren't rates of growth or etching.", "tables": [{"of": "From the surface before the step over the saddle.", "rates": [{"celsius": 700, "log10_per_second": {"r²SCAN+rVV10": 1.4, "HSE06-D3(BJ)": 1.1, "rev-vdW-DF2": 1.7, "RPBE": 1.6, "ωB97M-V": 0.2}, "spread_in_decades": 1.5}, {"celsius": 900, "log10_per_second": {"r²SCAN+rVV10": 3.4, "HSE06-D3(BJ)": 3.2, "rev-vdW-DF2": 3.7, "RPBE": 3.6, "ωB97M-V": 2.5}, "spread_in_decades": 1.2}, {"celsius": 1100, "log10_per_second": {"r²SCAN+rVV10": 4.9, "HSE06-D3(BJ)": 4.6, "rev-vdW-DF2": 5.1, "RPBE": 5.0, "ωB97M-V": 4.0}, "spread_in_decades": 1.1}]}, {"of": "Backwards from the path's end over the saddle. The molecule can desorb instead, so this doesn't rank gases by how readily they react.", "rates": [{"celsius": 700, "log10_per_second": {"r²SCAN+rVV10": null, "HSE06-D3(BJ)": 6.5, "rev-vdW-DF2": null, "RPBE": null, "ωB97M-V": null}}]}]}, "states": {"about": "All of these are r²SCAN+rVV10's, unless a key names another method. An atom's number is its place in the cell, and a bonded neighbour is any atom within about 1.3 times the sum of the covalent radii, which at a saddle can be a mere contact. Energies count from the surface before the step, with any arriving gas far away. An imaginary wavenumber is from DFT's curvature along a direction that the optimiser's model gave, so its size is a lower limit. Stiff vibrations are the harmonic ones above 1300 cm⁻¹, of the atoms around the reacting bonds alone. A slab's gap and edges are those of the whole thin slab at its k-points, surface states and underside included, so they aren't the material's own. Those points omit Γ, so they can overstate even the slab's gap, and serve only to compare states. Where a molecule has no bound empty level, its LUMO is a state of its box. The dipole is the whole cell's, and is positive where its positive end is on top.", "in_order": [{"state": "the surface before the step", "is": "a minimum", "energy_eV": 0.0, "lengths_Å": {"C114–H113": 2.96, "Ga2–C114": 1.96, "N6–H113": 1.02}, "stiff_vibrations_per_cm": [1452, 1457, 3004, 3074, 3123, 3444], "bonded_neighbours_Å": {"Ga2": "N22 1.95, N23 1.96, N6 1.99, C114 1.96", "N6": "H113 1.02, Ga27 1.93, Ga26 1.94, Ga2 1.99", "H113": "N6 1.02", "C114": "H115 1.09, H116 1.09, H117 1.10, Ga2 1.96"}, "bader_charges_e": {"Ga2": 1.57, "N6": -1.48, "H113": 0.35, "C114": -0.42}, "gap_eV": {"r²SCAN+rVV10": 2.27, "HSE06-D3(BJ)": 3.05}, "band_edges_from_the_vacuum_eV": {"r²SCAN+rVV10": {"highest_filled": -5.7, "lowest_empty": -3.43}, "HSE06-D3(BJ)": {"highest_filled": -6.12, "lowest_empty": -3.06}}, "dipole_e_Å": 0.31}, {"state": "the path's start", "is": "a minimum", "energy_eV": 0.0, "lengths_Å": {"C114–H113": 2.97, "Ga2–C114": 1.96, "N6–H113": 1.02}}, {"state": "the saddle", "is": "a saddle", "energy_eV": 2.4, "lengths_Å": {"C114–H113": 1.37, "Ga2–C114": 2.21, "N6–H113": 1.45}, "angles_deg": {"Ga2–C114–H113": 55, "N6–H113–C114": 158}, "imaginary_wavenumber_per_cm": 1514, "stiff_vibrations_per_cm": [1449, 1491, 1691, 2949, 3058, 3120], "bonded_neighbours_Å": {"Ga2": "H113 1.81, N22 1.89, N23 1.89, N6 1.91, C114 2.21", "N6": "Ga27 1.88, Ga26 1.89, Ga2 1.91", "H113": "C114 1.37, Ga2 1.81", "C114": "H115 1.09, H116 1.09, H117 1.10, H113 1.37, Ga2 2.21"}, "bader_charges_e": {"Ga2": 1.65, "N6": -1.62, "H113": 0.35, "C114": -0.46}, "gap_eV": {"r²SCAN+rVV10": 2.18, "HSE06-D3(BJ)": 2.97}, "dipole_e_Å": 0.37}, {"state": "the path's end", "is": "a minimum", "energy_eV": 1.38, "lengths_Å": {"C114–H113": 1.09, "Ga2–C114": 2.96, "N6–H113": 2.79}, "stiff_vibrations_per_cm": [1331, 1356, 1559, 1570, 2974, 3071, 3103, 3140], "bonded_neighbours_Å": {"Ga2": "N6 1.82, N22 1.88, N23 1.89", "N6": "Ga2 1.82, Ga27 1.88, Ga26 1.88", "H113": "C114 1.09", "C114": "H115 1.09, H116 1.09, H113 1.09, H117 1.10"}, "bader_charges_e": {"Ga2": 1.58, "N6": -1.6, "H113": 0.0, "C114": -0.06}, "gap_eV": {"r²SCAN+rVV10": 2.18, "HSE06-D3(BJ)": 2.97}, "dipole_e_Å": 0.37}, {"state": "the surface after the step", "is": "a minimum", "bonded_neighbours_Å": {"Ga2": "N6 1.81, N22 1.88, N23 1.89", "N6": "Ga2 1.81, Ga27 1.89, Ga26 1.89"}, "bader_charges_e": {"Ga2": 1.54, "N6": -1.59}, "gap_eV": {"r²SCAN+rVV10": 2.19, "HSE06-D3(BJ)": 2.96}, "band_edges_from_the_vacuum_eV": {"r²SCAN+rVV10": {"highest_filled": -5.82, "lowest_empty": -3.63}, "HSE06-D3(BJ)": {"highest_filled": -6.2, "lowest_empty": -3.25}}, "dipole_e_Å": 0.23}, {"state": "the leaving gas", "is": "a molecule of CH₄", "lengths_Å": {"C114–H113": 1.09}, "bonded_neighbours_Å": {"H113": "C114 1.09", "C114": "H116 1.09, H113 1.09, H115 1.09, H117 1.09"}, "bader_charges_e": {"H113": 0.0, "C114": 0.02}, "homo_lumo_gap_eV": {"r²SCAN+rVV10": 9.74, "HSE06-D3(BJ)": 10.18}}]}, "structures": {"about": "Positions in Å of the reacting groups and the atoms that hold them, with the vacuum along +z. The slab is periodic in its plane, so two bonded atoms may be printed a cell apart. The minima and saddles are r²SCAN+rVV10's.", "the path's start": "Ga2 4.81 2.52 14.04; N6 4.77 4.51 13.86; N22 3.30 1.90 12.98; N23 6.35 1.92 12.99; Ga26 3.14 5.15 13.03; Ga27 6.39 5.13 13.02; H113 4.78 4.83 14.83; C114 4.78 2.08 15.95; H115 5.63 2.52 16.47; H116 3.88 2.46 16.43; H117 4.81 0.99 16.08", "the saddle": "Ga2 4.81 2.62 13.74; N6 4.77 4.52 13.89; N22 3.26 1.87 12.97; N23 6.38 1.90 12.98; Ga26 3.18 5.16 13.08; Ga27 6.35 5.14 13.07; H113 4.77 3.77 15.13; C114 4.75 2.68 15.95; H115 5.59 2.96 16.59; H116 3.81 2.85 16.48; H117 4.84 1.58 15.82", "the path's end": "Ga2 4.81 2.73 13.65; N6 4.77 4.53 13.89; N22 3.27 1.87 12.98; N23 6.37 1.90 12.99; Ga26 3.18 5.16 13.09; Ga27 6.35 5.13 13.08; H113 4.76 2.85 16.13; C114 4.71 1.81 16.46; H115 5.56 1.62 17.11; H116 3.78 1.67 17.02; H117 4.74 1.08 15.65"}, "run_times": ["relaxations with the learned potential PET-MAD and D3(BJ) (117 atoms): 33 s on 8 vCPUs (AMD EPYC).", "search for the step's paths with the learned potential PET-MAD and D3(BJ) (117 atoms): 1,523 s on 16 vCPUs (AMD EPYC).", "r²SCAN+rVV10 relaxation in our DFT code, with the learned potential PET-MAD choosing the steps, 3 runs (112 to 117 atoms): 100 to 159 s each on 16 vCPUs (AMD EPYC, AMD EPYC 9755, Intel Xeon).", "r²SCAN+rVV10 single point in our DFT code, with a search for lower electronic states, 7 runs (112 to 117 atoms): 123 to 255 s each on 16 vCPUs (AMD EPYC, Intel Xeon).", "r²SCAN+rVV10 search for saddles and their ends in our DFT code, with the learned potential PET-MAD choosing the steps (117 atoms): 468 s on 16 vCPUs (AMD EPYC).", "r²SCAN+rVV10 relaxation of a molecule in our DFT code, with the learned potential PET-MAD choosing the steps (5 atoms): 38 s on 8 vCPUs (Intel Xeon).", "r²SCAN+rVV10 single point of a molecule in our DFT code, with a search for lower electronic states (5 atoms): 23 s on 8 vCPUs (AMD EPYC).", "rev-vdW-DF2 single point of a molecule in our DFT code, with a search for lower electronic states (5 atoms): 17 s on 8 vCPUs (Intel Xeon).", "RPBE single point of a molecule in our DFT code, with a search for lower electronic states (5 atoms): 11 s on 8 vCPUs (Intel Xeon).", "HSE06-D3(BJ) single point of a molecule in our DFT code, with a search for lower electronic states (5 atoms): 15 s on 8 vCPUs (AMD EPYC).", "ωB97M-V single point of a molecule in our DFT code, with a search for lower electronic states (5 atoms): 94 s on 8 vCPUs (Intel Xeon).", "rev-vdW-DF2 single point in our DFT code, with a search for lower electronic states (117 atoms): 193 s on 16 vCPUs (Intel Xeon).", "RPBE single point in our DFT code, with a search for lower electronic states (117 atoms): 79 s on 16 vCPUs (AMD EPYC).", "HSE06-D3(BJ) single point in our DFT code, with a search for lower electronic states (117 atoms): 1,220 s on 16 vCPUs (AMD EPYC).", "ωB97M-V single point in our DFT code, with a search for lower electronic states (117 atoms): 3,680 s on 16 vCPUs (AMD EPYC).", "rev-vdW-DF2 single points on 3 structures in our DFT code, with a search for lower electronic states (117 atoms): 341 s on 16 vCPUs (AMD EPYC).", "RPBE single points on 3 structures in our DFT code, with a search for lower electronic states (117 atoms): 345 s on 16 vCPUs (Intel Xeon).", "HSE06-D3(BJ) single points on 3 structures in our DFT code, with a search for lower electronic states (117 atoms): 2,581 s on 16 vCPUs (AMD EPYC).", "ωB97M-V single points on 3 structures in our DFT code, with a search for lower electronic states (117 atoms): 12,319 s on 16 vCPUs (AMD EPYC).", "r²SCAN+rVV10 force constants by finite differences in our DFT code, 4 runs (112 to 117 atoms): 510 to 2,091 s each on 16 vCPUs (AMD EPYC, Intel Xeon).", "r²SCAN+rVV10 force constants by finite differences in our DFT code (5 atoms): 98 s on 8 vCPUs (Intel Xeon)."]}